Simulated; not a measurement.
{"material": "amorphous SiO₂/largely crystalline HfO₂ with an oxide layer of Te, at 10.9×10¹⁴ cations/cm²", "family": "thinner and thicker dipole layers between amorphous silica and largely crystalline hafnia", "design": {"dopant": "Te", "codopant": null, "share": 50, "cations": 12}, "added_cations_1e14_per_cm2": {"Te": 10.88}, "method": "Learned potentials made this structure. NEP89 quenched the two films, and PET-MAD relaxed them, and then, with every mass set to 25 u, melted the middle of the stack at 5000 K, held it at 3200 K for 4.5 ps, cooled it to 1400 K in 9 ps and then to 100 K, and relaxed it. r²SCAN at 500 eV (PAW, Γ point, dipole correction) then relaxed it for up to 12 steps, towards 0.12 eV/Å. Atoms tagged 0 stayed where the potentials put them, and those tagged 2 moved as one body. The undoped stacks' and crystalline oxides' values were calculated beforehand in the DFT code, with the same PAW files. A threshold shift is the vacuum step of a blank, which is the same stack with a layer of HfO₂, less this stack's. The blank's layer has as many cations as this one. What HSE06 adds to the blank is taken from a blank with eight. No cell was tested for whether bonds still join the silica to the hafnia.", "check_against_measurements": "At this dose the method failed its check. With La, Al and Y, mean shifts from the blank were 0.37 V off, where predicting no shift gives 0.29, though the three came out in the measured order. From the stack with no layer, which wasn't the check's zero, they were 0.20 V off. The measured values were interpolated or scaled from other doses, and the other elements and quantities are unchecked at this one. No measured shift was compared for Te.", "limits": "There is no silicon channel, gate metal or fixed charge, and the layer was put at the interface by hand. The potentials have no explicit long-range electrostatics. PET-MAD's energies favour large dipoles more than r²SCAN's do, so it probably exaggerates differences between layers. The slab's free faces can set its gap. The melt's height is fixed by an assumed volume for each oxide, which the added thickness mostly repeats.", "note": "This is one small glass. Its step scatters from glass to glass by 0.6 to 1.2 V, depending on the layer, so only the mean of many is a prediction. A state's shares are as the DFT code divides it among the atoms, and another division would give other shares.", "zero_of_the_shifts": "The blank only adds HfO₂ to HfO₂, which should shift nothing, yet its vacuum step lies 0.41 ± 0.05 V from that of the stack with no layer, for an unknown cause. So the zero of these shifts is unsure by about that much, and those from the blank were mostly more negative than the measured ones.", "threshold_shift_of_all_cells_V": {"mean": -0.941, "standard_error": 0.08, "cells": 128, "mean_from_the_stack_with_no_layer": -0.531}, "r2SCAN": {"vacuum_step_hafnia_less_silica_eV": 0.449, "slab_gap_eV": 2.342, "highest_filled_state_shares": {"Si": 0.0, "O": 0.95, "Hf": 0.05, "Te": 0.0}, "lowest_empty_state_shares": {"Si": 0.02, "O": 0.46, "Hf": 0.0, "Te": 0.53}, "threshold_shift_V": -2.677, "largest_force_left_eV_per_angstrom": 0.091, "dopants": {"Te": {"effective_coordination_number": 3.23, "oxygen_bond_angstrom": 1.917, "share_of_its_oxygens_on_Si": 0.25, "share_of_its_oxygens_on_Hf": 0.38}}, "Si_O_Si_bridges": 44, "oxygens_on_one_Si": 8, "O_O_bonds": 0}, "structure_from_the_learned_potentials": {"cell_angstrom": [10.5, 10.5, 32.0], "elements": "Si O O O O O O Si O Si O O Si O Si Si O O O O O O O Si O Si Si Si O Si O O Si O Si O O O Si Si O O O O O O Si Si O O O O O O Si Si O O O O O Si Si O O O O Si O Si O Si O Hf Hf O Hf Hf Hf O O Hf Hf O O Hf Hf O Hf O O O O O O O Hf O Hf Hf O O O Hf O O O O O O Hf O O Hf O O O Hf O O O Hf O O O Hf O Hf O O O O O O O Hf Hf O Hf Hf O O O O Te Te O O O O O O Te O O Te O Te O O Te O O Te O Te O O O O Te Te O O Te Te O O O O", "tags": "000101010101000101100110101010011100000101101001111000110010110010111110122221212221221211212122211112212211221111111222222112211121212112212111111111111111111111111111111111111111", "positions_angstrom": [[4.192, 7.309, 6.36], [10.113, 2.678, 7.036], [5.676, 0.878, 5.238], [4.984, 3.267, 10.375], [7.445, 2.252, 6.744], [4.318, 4.764, 12.389], [2.158, 2.069, 6.515], [5.703, 8.105, 11.985], [2.629, 6.923, 6.133], [1.466, 2.075, 12.617], [1.363, 6.406, 8.461], [1.596, 7.092, 10.929], [7.486, 5.762, 8.695], [6.693, 7.176, 8.581], [5.198, 10.013, 6.057], [7.965, 0.412, 9.764], [8.448, 8.192, 6.494], [7.748, 5.396, 10.229], [9.42, 7.28, 11.348], [10.499, 6.681, 6.093], [5.989, 3.708, 5.37], [2.794, 4.893, 10.248], [2.813, 6.146, 14.613], [3.377, 1.341, 7.31], [0.427, 9.29, 10.736], [1.363, 6.176, 6.833], [10.425, 0.258, 11.072], [5.959, 2.256, 6.12], [0.659, 8.299, 13.172], [1.162, 3.162, 7.196], [6.44, 9.789, 7.078], [8.824, 5.024, 12.485], [1.494, 5.798, 9.97], [8.802, 0.289, 11.153], [8.837, 1.728, 7.341], [5.156, 6.067, 6.001], [8.263, 9.516, 8.897], [6.666, 4.734, 7.74], [5.213, 7.354, 9.198], [10.429, 4.72, 12.213], [4.788, 8.552, 5.454], [5.062, 1.354, 12.271], [5.018, 5.925, 9.976], [4.737, 2.256, 7.22], [6.454, 0.934, 10.106], [1.644, 3.34, 8.752], [6.424, 5.077, 6.146], [5.716, 0.389, 13.407], [1.078, 7.464, 19.63], [8.152, 6.309, 17.414], [2.303, 1.947, 13.97], [8.926, 6.031, 8.011], [8.643, 1.626, 8.948], [3.774, 10.405, 6.726], [5.884, 2.114, 11.094], [8.211, 6.232, 11.531], [4.245, 7.67, 7.958], [7.83, 5.786, 5.646], [5.267, 8.412, 10.442], [1.404, 4.589, 6.51], [3.762, 8.947, 16.21], [0.402, 7.941, 11.598], [8.938, 6.659, 6.501], [8.978, 0.225, 6.729], [0.568, 0.727, 12.474], [2.813, 1.052, 8.808], [0.254, 4.927, 10.633], [1.861, 2.013, 9.707], [0.466, 1.228, 9.901], [4.294, 4.704, 10.749], [6.921, 7.014, 12.13], [8.029, 9.513, 7.286], [7.668, 9.283, 19.354], [9.55, 1.469, 26.335], [4.302, 9.302, 25.234], [0.804, 7.863, 26.759], [6.051, 1.467, 26.336], [2.551, 0.438, 22.652], [9.55, 6.718, 26.334], [4.373, 9.593, 23.01], [2.552, 8.186, 24.942], [7.8, 9.305, 25.237], [2.552, 6.715, 26.331], [0.863, 1.56, 22.92], [0.798, 5.423, 26.701], [0.801, 4.052, 25.233], [9.414, 5.514, 22.666], [7.796, 5.425, 26.708], [1.019, 8.332, 21.45], [9.749, 4.316, 21.011], [7.802, 2.617, 26.761], [9.084, 7.464, 14.659], [6.052, 2.938, 24.946], [0.018, 1.481, 15.972], [7.802, 7.866, 26.762], [4.301, 7.864, 26.76], [7.8, 4.055, 25.235], [1.46, 2.844, 17.904], [2.376, 1.358, 18.856], [6.016, 0.792, 22.695], [7.666, 9.646, 22.929], [2.551, 2.935, 24.94], [4.299, 2.614, 26.76], [4.396, 8.543, 21.209], [7.796, 0.176, 26.71], [9.539, 0.216, 24.75], [7.892, 1.55, 22.721], [2.528, 9.688, 21.01], [0.804, 2.614, 26.759], [2.547, 0.211, 24.749], [2.432, 5.572, 22.657], [8.276, 7.033, 22.689], [4.128, 1.669, 22.774], [4.154, 3.291, 21.324], [0.643, 6.705, 22.516], [4.138, 2.548, 18.823], [3.557, 3.686, 16.144], [0.802, 9.302, 25.233], [9.55, 8.19, 24.946], [6.046, 0.215, 24.75], [0.798, 0.173, 26.703], [4.301, 4.053, 25.233], [2.548, 5.461, 24.748], [10.084, 8.169, 17.507], [4.79, 4.961, 20.337], [6.052, 6.715, 26.335], [6.045, 5.464, 24.748], [7.889, 8.342, 21.334], [9.73, 1.768, 21.032], [9.762, 9.374, 21.247], [4.302, 0.172, 26.705], [5.665, 10.345, 20.836], [6.052, 8.188, 24.946], [4.047, 4.338, 23.021], [9.539, 5.465, 24.749], [8.014, 3.007, 21.185], [9.586, 0.398, 22.598], [9.551, 2.939, 24.946], [2.551, 1.466, 26.333], [0.749, 3.055, 21.523], [4.301, 5.422, 26.704], [8.918, 6.973, 20.086], [7.997, 4.119, 22.986], [0.776, 4.252, 23.165], [10.084, 6.661, 18.665], [4.467, 5.887, 13.945], [0.71, 5.758, 13.147], [2.342, 2.308, 11.24], [4.45, 7.476, 12.828], [6.05, 7.516, 21.14], [3.593, 10.305, 18.518], [0.324, 3.246, 12.692], [2.957, 8.605, 18.003], [4.295, 7.907, 19.114], [7.389, 4.42, 19.794], [2.884, 10.249, 15.006], [2.277, 4.371, 21.059], [1.511, 2.759, 15.979], [6.09, 9.471, 12.721], [0.92, 9.543, 23.152], [4.992, 3.086, 17.177], [3.037, 7.285, 21.871], [6.003, 2.543, 21.448], [7.942, 2.684, 13.588], [9.884, 5.157, 15.465], [6.163, 5.732, 19.352], [7.139, 2.875, 11.832], [5.562, 4.846, 17.596], [7.569, 1.655, 19.465], [2.712, 1.137, 16.378], [8.164, 5.956, 15.597], [0.5, 6.971, 14.629], [6.853, 3.728, 14.614], [1.067, 9.447, 15.852], [10.203, 10.19, 16.965], [6.511, 0.196, 19.079], [2.412, 1.861, 20.801], [7.142, 0.974, 13.945], [4.76, 0.32, 14.691], [0.825, 0.082, 18.429]]}, "structure_after_r2SCAN": {"cell_angstrom": [10.5, 10.5, 32.0], "elements": "Si O O O O O O Si O Si O O Si O Si Si O O O O O O O Si O Si Si Si O Si O O Si O Si O O O Si Si O O O O O O Si Si O O O O O O Si Si O O O O O Si Si O O O O Si O Si O Si O Hf Hf O Hf Hf Hf O O Hf Hf O O Hf Hf O Hf O O O O O O O Hf O Hf Hf O O O Hf O O O O O O Hf O O Hf O O O Hf O O O Hf O O O Hf O Hf O O O O O O O Hf Hf O Hf Hf O O O O Te Te O O O O O O Te O O Te O Te O O Te O O Te O Te O O O O Te Te O O Te Te O O O O", "tags": "000101010101000101100110101010011100000101101001111000110010110010111110122221212221221211212122211112212211221111111222222112211121212112212111111111111111111111111111111111111111", "positions_angstrom": [[4.192, 7.309, 6.36], [10.113, 2.678, 7.036], [5.676, 0.878, 5.238], [5.012, 3.252, 10.355], [7.445, 2.252, 6.744], [4.409, 4.761, 12.365], [2.158, 2.069, 6.515], [5.729, 8.093, 12.0], [2.629, 6.923, 6.133], [1.502, 2.106, 12.604], [1.363, 6.406, 8.461], [1.652, 7.132, 10.878], [7.486, 5.762, 8.695], [6.693, 7.176, 8.581], [5.198, 10.013, 6.057], [7.975, 0.409, 9.77], [8.448, 8.192, 6.494], [7.773, 5.391, 10.217], [9.465, 7.302, 11.276], [10.499, 6.681, 6.093], [5.989, 3.708, 5.37], [2.823, 4.893, 10.253], [2.858, 6.049, 14.571], [3.377, 1.341, 7.31], [0.459, 9.323, 10.694], [1.363, 6.176, 6.833], [10.444, 0.278, 11.069], [5.959, 2.256, 6.12], [0.713, 8.352, 13.105], [1.162, 3.162, 7.196], [6.44, 9.789, 7.078], [8.872, 5.057, 12.456], [1.533, 5.807, 9.969], [8.821, 0.289, 11.147], [8.837, 1.728, 7.341], [5.156, 6.067, 6.001], [8.263, 9.516, 8.897], [6.666, 4.734, 7.74], [5.213, 7.354, 9.198], [10.48, 4.763, 12.198], [4.788, 8.552, 5.454], [5.132, 1.36, 12.287], [5.038, 5.901, 9.93], [4.737, 2.256, 7.22], [6.464, 0.926, 10.096], [1.644, 3.34, 8.752], [6.424, 5.077, 6.146], [5.815, 0.391, 13.407], [1.198, 7.47, 19.47], [8.236, 6.45, 17.199], [2.387, 1.986, 13.913], [8.926, 6.031, 8.011], [8.643, 1.626, 8.948], [3.774, 10.405, 6.726], [5.921, 2.118, 11.093], [8.26, 6.253, 11.497], [4.245, 7.67, 7.958], [7.83, 5.786, 5.646], [5.252, 8.387, 10.458], [1.404, 4.589, 6.51], [3.805, 8.86, 16.016], [0.446, 7.967, 11.551], [8.938, 6.659, 6.501], [8.978, 0.225, 6.729], [0.578, 0.774, 12.459], [2.813, 1.052, 8.808], [0.286, 4.948, 10.608], [1.862, 2.016, 9.704], [0.459, 1.254, 9.888], [4.331, 4.693, 10.74], [6.974, 7.031, 12.092], [8.029, 9.513, 7.286], [7.938, 9.463, 19.153], [9.764, 1.523, 26.153], [4.516, 9.356, 25.052], [1.017, 7.917, 26.576], [6.265, 1.521, 26.154], [2.769, 0.507, 22.481], [9.764, 6.772, 26.152], [4.587, 9.639, 22.796], [2.766, 8.24, 24.76], [8.014, 9.359, 25.055], [2.765, 6.769, 26.149], [1.076, 1.626, 22.722], [1.012, 5.477, 26.519], [1.015, 4.106, 25.05], [9.632, 5.573, 22.503], [8.01, 5.479, 26.526], [1.232, 8.392, 21.281], [9.974, 4.409, 20.826], [8.016, 2.671, 26.579], [9.147, 7.549, 14.505], [6.265, 2.992, 24.764], [0.181, 1.571, 15.972], [8.016, 7.921, 26.58], [4.514, 7.918, 26.578], [8.013, 4.109, 25.053], [1.728, 2.826, 17.859], [2.65, 1.307, 18.755], [6.243, 0.844, 22.523], [7.847, 9.71, 22.709], [2.765, 2.989, 24.758], [4.513, 2.668, 26.578], [4.59, 8.605, 21.008], [8.01, 0.23, 26.528], [9.753, 0.27, 24.568], [8.115, 1.614, 22.539], [2.736, 9.767, 20.78], [1.017, 2.668, 26.577], [2.76, 0.265, 24.567], [2.636, 5.638, 22.49], [8.505, 7.1, 22.425], [4.35, 1.726, 22.632], [4.379, 3.35, 21.196], [0.858, 6.769, 22.337], [4.421, 2.441, 18.6], [3.789, 3.61, 15.982], [1.015, 9.356, 25.051], [9.764, 8.244, 24.764], [6.26, 0.269, 24.568], [1.012, 0.227, 26.521], [4.515, 4.107, 25.051], [2.762, 5.515, 24.566], [10.339, 8.166, 17.254], [4.973, 4.981, 20.122], [6.265, 6.77, 26.152], [6.259, 5.518, 24.566], [8.088, 8.425, 21.113], [9.937, 1.836, 20.84], [9.975, 9.421, 21.078], [4.515, 0.227, 26.523], [5.879, 10.411, 20.618], [6.266, 8.242, 24.764], [4.277, 4.422, 22.843], [9.752, 5.519, 24.567], [8.224, 3.085, 21.011], [9.8, 0.469, 22.41], [9.764, 2.994, 24.764], [2.765, 1.52, 26.151], [0.966, 3.131, 21.33], [4.514, 5.476, 26.522], [9.014, 7.09, 19.772], [8.212, 4.184, 22.793], [0.993, 4.308, 22.975], [10.243, 6.703, 18.467], [4.527, 5.83, 13.968], [0.762, 5.855, 13.053], [2.368, 2.311, 11.216], [4.524, 7.444, 12.882], [6.247, 7.57, 20.856], [3.841, 10.242, 18.314], [0.388, 3.3, 12.683], [3.08, 8.59, 17.864], [4.389, 7.827, 18.925], [7.599, 4.561, 19.679], [3.004, 10.254, 14.904], [2.501, 4.438, 20.892], [1.716, 2.793, 15.947], [6.138, 9.471, 12.698], [1.156, 9.603, 22.954], [5.258, 3.025, 16.977], [3.244, 7.353, 21.686], [6.221, 2.586, 21.274], [8.021, 2.686, 13.536], [9.884, 5.252, 15.277], [6.329, 5.784, 19.167], [7.198, 2.874, 11.792], [5.797, 4.765, 17.416], [7.738, 1.783, 19.245], [2.854, 1.127, 16.277], [8.186, 6.076, 15.416], [0.542, 7.04, 14.566], [6.922, 3.711, 14.553], [1.145, 9.574, 15.62], [10.378, 10.257, 16.869], [6.718, 0.305, 18.882], [2.664, 1.919, 20.655], [7.265, 0.97, 13.884], [4.902, 0.337, 14.713], [1.073, 0.038, 18.292]]}, "run_times": ["melt and quench of 2 cells with the learned potential PET-MAD, 64 runs (180 atoms): 2,871 to 10,060 s each on 4 vCPUs (AMD EPYC, Intel Xeon).", "r²SCAN relaxation, 128 runs (180 atoms): 181 to 1,734 s each on 16 vCPUs (AMD EPYC, Intel Xeon).", "HSE06 single point, 4 runs (180 atoms): 1,315 to 2,470 s each on 16 vCPUs (Intel Xeon)."]}